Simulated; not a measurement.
{"subject": "Segregation of Ta to the coincidence interface of Mo(110) with β-Si3N4(0001)", "series": ["Guests at the coincidence interface of Mo(110) with β-Si3N4(0001), in which the guest changes", "Ta at the interfaces of Mo (bcc), in which the other material or the faces that meet changes"], "method": "Plane-wave PAW r²SCAN, at a cutoff of 510 eV, with no spin–orbit coupling, zero-point energy or entropy. The periodic cell has 202 sites and one guest for every 1.05 nm² of the interface, 7.7 Å from its images. Its size is fixed, and its second interface, whose atoms are held, is 13.0 Å away across the Mo. The learned potential PET-MAD proposed forms at the interface from 45 starts. r²SCAN relaxed 6 of those forms, mostly the likeliest to be lowest. The perfect crystal, in a cell of 128 sites, was searched likewise. The starts had the guest both on sites and in holes, and an atom that it replaces goes to the perfect crystal. A guest beside a vacancy wasn't tried, and a large one may lie lower there. Nor was it tried on the sites of the Si3N4 or inside that, where it may lie lower. Relaxations ran to 0.015 eV/Å, looser than the program's default, on 3 k-points with a Gaussian smearing of 0.25 eV. Each energy is a single point on 24 k-points, at a smearing of 0.15 eV, with a search for lower electronic states, extrapolated to no smearing. In those the program solves a few k-points and interpolates to the rest, which isn't its default, and the search's trials take a coarser mesh. The other cells' meshes are about as dense. The other methods are such single points on r²SCAN's lowest structures, scaled to their own volume of Mo: PBEsol (480 eV, lengths × 0.9932) and RPBE (480 eV, lengths × 1.008). Neighbours are an element's atoms up to 1.25 times as far as its nearest. A segregation energy is a form's energy less that of the guest's lowest form in the perfect crystal, so a negative one means that the interface binds it. Whether the guest would dissolve or precipitate isn't tested.", "known_errors": "In our tests on 6 cases at interfaces, twice the area moved the lowest segregation energy by 0.04 eV on average (8% of the mean size, and at most 0.11 eV), and the change in the work of separation by 0.07 eV on average (8% of the mean size, and at most 0.18 eV). Harder searches on other potentials found a form over 0.05 eV lower, in the bulk or at the interface, in none of 20 random cases, and on the faces in 4 of 20. None of those tests had a compound wire or SiO2. ", "lab_check": "Too few measurements could be compared to pass or fail our segregation energies at interfaces. Against the only one, a loosely measured enthalpy at Al's interface with Al₂O₃, r²SCAN bound the guest too weakly, by 57% of the measured size.", "clean_interface": {"method": "r²SCAN", "surface_cells_of_wire_and_partner": [15, 2], "angle_between_their_shortest_lattice_vectors_deg": 19.5, "wire_strain_percent": 0, "partner_principal_strains_percent": [3.6, 1.5], "wire_thickness_A": 13.0, "partner_thickness_A": 12.1, "wire_atoms_in_a_full_layer": 15, "wire_atoms_added_at_the_interface": 0, "wires_outer_layers": [{"atoms": 15, "spacing_from_the_partners_first_layer_A": 1.93}], "pairs_across_the_interface": {"Mo-N": {"shortest_A": 2.11, "within_2.7_A": {"pairs_per_nm2": 15.2, "mean_A": 2.3}}, "Mo-Si": {"shortest_A": 2.39, "within_3.18_A": {"pairs_per_nm2": 18.0, "mean_A": 2.68}}}, "work_of_separation_J_m2": 3.3, "parted_face": "The faces keep the interface's own arrangement or number of atoms, so they aren't both perfect.", "work_of_adhesion_against_a_perfect_face_J_m2": 3.16, "work_of_parting_one_layer_within_the_wire_J_m2": 5.85, "found_by": "learned potentials' searches over translations and the number of the wire's atoms, with the lowest forms relaxed in r²SCAN. The orientation and termination were chosen, and the interface was kept sharp."}, "in_the_perfect_crystal": [{"form": "in place of Mo", "r²SCAN": {"site_without_the_guest": {"neighbours": "14 Mo at a mean 2.91 Å", "Voronoi_volume_A3": 15.6}, "guest_to_neighbours_A": {"Mo": [2.75, 2.75, 2.75, 2.75, 2.75, 2.75, 2.75, 2.75, 3.15, 3.15, 3.15, 3.15, 3.15, 3.15]}, "guest_Voronoi_volume_A3": 15.9, "largest_move_of_the_host_A": 0.02, "guest_Bader_charge_e": 0.61, "guest_Hirshfeld_moment_muB": 0.0}, "PBEsol": {"guest_Hirshfeld_moment_muB": 0.0}, "RPBE": {"guest_Hirshfeld_moment_muB": 0.0}}], "at_the_interface": [{"form": "in place of Mo, 0.8 Å from the plane (the tightest site)", "such_places_per_nm2": 0.95, "r²SCAN": {"site_without_the_guest": {"neighbours": "2 N at a mean 2.15 Å, 2 Si at a mean 2.77 Å and 9 Mo at a mean 2.90 Å", "Voronoi_volume_A3": 13.9}, "guest_to_neighbours_A": {"N": [2.12, 2.13], "Si": [2.62, 2.89], "Mo": [2.72, 2.72, 2.81, 2.85, 2.87, 2.93, 2.95, 3.23, 3.27]}, "guest_Voronoi_volume_A3": 14.2, "largest_move_of_the_host_A": 0.06, "guest_Bader_charge_e": 1.27, "guest_Hirshfeld_moment_muB": 0.0, "segregation_energy_eV": -0.42}, "PBEsol": {"guest_Hirshfeld_moment_muB": 0.0}, "RPBE": {"guest_Hirshfeld_moment_muB": 0.0}}, {"form": "in place of Mo, 0.8 Å from the plane", "such_places_per_nm2": 0.95, "r²SCAN": {"site_without_the_guest": {"neighbours": "1 N at a mean 2.12 Å and 10 Mo at a mean 2.93 Å", "Voronoi_volume_A3": 15.9}, "guest_to_neighbours_A": {"N": [2.11], "Mo": [2.76, 2.78, 2.79, 2.79, 2.95, 2.95, 2.96, 3.18, 3.34, 3.35]}, "guest_Voronoi_volume_A3": 16.1, "largest_move_of_the_host_A": 0.07, "guest_Bader_charge_e": 1.03, "guest_Hirshfeld_moment_muB": 0.0, "segregation_energy_eV": -0.36}}, {"form": "in place of Mo, 0.9 Å from the plane", "such_places_per_nm2": 0.95, "r²SCAN": {"site_without_the_guest": {"neighbours": "1 N at a mean 2.11 Å, 10 Mo at a mean 2.92 Å and 3 Si at a mean 3.18 Å", "Voronoi_volume_A3": 16.0}, "guest_to_neighbours_A": {"N": [2.06], "Mo": [2.73, 2.76, 2.79, 2.81, 2.82, 2.9, 3.11, 3.19, 3.25, 3.25], "Si": [2.79, 3.31, 3.39]}, "guest_Voronoi_volume_A3": 16.4, "largest_move_of_the_host_A": 0.07, "guest_Bader_charge_e": 1.01, "guest_Hirshfeld_moment_muB": 0.0, "segregation_energy_eV": -0.33}}, {"form": "in place of Mo, 0.9 Å from the plane (the roomiest site)", "such_places_per_nm2": 0.95, "r²SCAN": {"site_without_the_guest": {"neighbours": "9 Mo at a mean 2.86 Å, 1 N at a mean 2.64 Å and 4 Si at a mean 3.57 Å", "Voronoi_volume_A3": 16.9}, "guest_to_neighbours_A": {"N": [2.42], "Mo": [2.68, 2.73, 2.8, 2.8, 2.84, 2.93, 3.13, 3.22, 3.27, 3.33], "Si": [3.04, 3.51, 3.6, 3.65]}, "guest_Voronoi_volume_A3": 17.2, "largest_move_of_the_host_A": 0.1, "guest_Bader_charge_e": 0.85, "guest_Hirshfeld_moment_muB": 0.0, "segregation_energy_eV": -0.19}}, {"form": "in place of Mo, 0.9 Å from the plane", "such_places_per_nm2": 0.95, "r²SCAN": {"site_without_the_guest": {"neighbours": "1 N at a mean 2.41 Å, 10 Mo at a mean 2.90 Å and 1 Si at a mean 2.70 Å", "Voronoi_volume_A3": 15.9}, "guest_to_neighbours_A": {"N": [2.33], "Mo": [2.73, 2.74, 2.78, 2.8, 2.81, 2.84, 3.1, 3.13, 3.14, 3.22], "Si": [2.74, 3.34]}, "guest_Voronoi_volume_A3": 16.1, "largest_move_of_the_host_A": 0.07, "guest_Bader_charge_e": 0.88, "guest_Hirshfeld_moment_muB": 0.0, "segregation_energy_eV": -0.09}}, {"form": "in place of Mo, 1.0 Å from the plane", "such_places_per_nm2": 0.95, "r²SCAN": {"site_without_the_guest": {"neighbours": "1 N at a mean 2.14 Å, 1 Si at a mean 2.52 Å and 9 Mo at a mean 2.85 Å", "Voronoi_volume_A3": 14.7}, "guest_to_neighbours_A": {"N": [2.07], "Si": [2.57], "Mo": [2.66, 2.69, 2.74, 2.76, 2.82, 2.84, 3.14, 3.16, 3.21, 3.32]}, "guest_Voronoi_volume_A3": 15.3, "largest_move_of_the_host_A": 0.13, "guest_Bader_charge_e": 0.91, "guest_Hirshfeld_moment_muB": 0.0, "segregation_energy_eV": 0.0}}], "lowest_form": {"segregation_energy_eV": {"r²SCAN": -0.42, "PBEsol": -0.32, "RPBE": -0.34}, "agreement": "The methods agree on the sign. In r²SCAN, PBEsol and RPBE the interface binds the guest. They span 0.10 eV, or 24% of the largest."}, "cohesion": {"method": "The cell is parted between its two materials by 13 Å of vacuum, with a dipole correction, and relaxed. The change in the work of separation is the guest's energy on the faces less that in its lowest form at the interface (Rice and Wang's measure), so a positive one strengthens it and a negative one embrittles it. This is ideal brittle parting, with no plasticity, and it matters only as far as the guest gathers there. r²SCAN relaxed 5 of the potential's forms on the faces. The two materials stay joined at the cell's second interface.", "lab_check": "This sort missed its lab check, of the sign of a guest's effect on adhesion. With the guest in the lowest form that counted on either face, r²SCAN (in some cases r²SCAN+rVV10) had the right sign in 12 of 13 cases where it lowers a measured adhesion, and in 6 of 11 where it raises one (3 of 11 before we found values on oxides' faces unsound, and stopped counting them). With the guest kept on the wire's face those were 9 of 13 and 9 of 11. Most of the measurements are loose, and a bare face can be far more reactive than a real one.", "doubts": ["Some of these results are doubtful; see the notes after them."], "with_the_guest_on_the_face_of_the_wire": {"form": "in place of Mo, in the outermost plane of the face of Mo", "r²SCAN": {"site_without_the_guest": {"neighbours": "10 Mo at a mean 2.87 Å"}, "guest_to_neighbours_A": {"Mo": [2.74, 2.74, 2.76, 2.76, 2.76, 2.77, 3.14, 3.14, 3.14, 3.14]}, "largest_move_of_the_host_A": 0.04, "guest_Bader_charge_e": 0.45, "guest_Hirshfeld_moment_muB": 0.0, "change_in_work_function_eV": 0.01, "segregation_energy_eV": 0.01}, "PBEsol": {"guest_Hirshfeld_moment_muB": 0.0}, "RPBE": {"guest_Hirshfeld_moment_muB": 0.0}, "change_in_work_of_separation_eV_per_guest": {"r²SCAN": 0.43, "PBEsol": 0.29, "RPBE": 0.36}}, "with_the_guest_on_the_face_of_the_other_material": {"form": "added, in the outermost plane of the face of Si3N4", "r²SCAN": {"guest_to_neighbours_A": {"N": [2.02, 2.03, 2.28], "Si": [2.6, 2.79, 2.84]}, "largest_move_of_the_host_A": 0.61, "guest_Bader_charge_e": 1.78, "guest_Hirshfeld_moment_muB": 0.99, "change_in_work_function_eV": -0.31}, "PBEsol": {"guest_Hirshfeld_moment_muB": 0.93}, "RPBE": {"guest_Hirshfeld_moment_muB": 0.98}}, "notes_on_the_results": {"doubts": ["So its faces are metastable, and the value of a guest that disturbs them is unsure by up to about 0.9 eV.", "The bare Si3N4 is rough and soft. "]}}, "structure": {"about": "The lowest form at the interface, relaxed in r²SCAN, in Å, from the guest outwards. The interface is normal to z.", "cell": [[0.0, 7.718, 0.0], [-13.643, 0.0, 0.0], [-1.589, -1.195, 25.086]], "atoms": "Ta 0.00 0.00 0.00; N -0.20 1.36 1.62; N -0.24 -1.60 1.38; Si 1.51 1.09 1.84; Mo -2.69 0.14 -0.38; Mo 1.09 -2.49 -0.22; Mo -0.80 -1.20 -2.41; Mo -0.78 2.74 -0.10; Mo 2.86 0.08 -0.17; Si -1.96 1.23 1.74; Mo -1.70 -2.39 0.01; Mo 1.03 1.42 -2.37; Mo -1.68 1.41 -2.37; Mo 1.92 -1.12 -2.40; Mo 2.16 2.71 -0.27; Si -0.71 -2.03 3.04; N 2.00 0.19 3.23; N 2.12 2.74 2.03; N -2.48 0.48 3.21; N -2.52 2.89 1.73; Si 0.78 -3.89 1.71; Mo 0.11 -3.73 -2.34; Mo -3.51 -1.23 -2.45; N -2.47 -2.27 2.94; Mo 3.75 -2.42 -0.30; Mo -3.57 2.77 -0.12; N 4.22 -0.86 1.59; Mo 0.13 0.13 -4.63; Si 0.90 0.17 4.57; N -0.19 -1.20 4.52; Mo 3.80 1.38 -2.39; Si -3.57 -0.88 3.06; N -0.14 1.60 4.53; N 0.09 -3.57 3.24; Si 3.74 -0.05 3.10; Mo -4.38 -2.38 -0.14; N -4.66 -0.95 1.68; Si -1.91 1.38 4.59; Mo -4.43 1.42 -2.47; Mo -2.62 3.96 -2.34; Mo -2.58 0.12 -4.64; Mo -5.31 0.14 -0.28; Mo 1.05 -2.46 -4.63; Mo 4.67 -1.16 -2.45; Mo -0.77 2.70 -4.61; Mo 2.86 0.12 -4.64; Mo 2.87 3.97 -2.44; Mo -1.67 -2.45 -4.62; Si 3.34 2.94 3.26; Mo 4.78 2.75 -0.18; Mo 5.56 0.06 -0.18; N 4.41 1.57 3.08; Si 0.58 3.20 4.62; Mo 1.95 2.68 -4.62; Si 4.87 -2.57 1.81; Si -3.12 -3.91 3.09; N 2.34 3.02 4.69; N -2.64 2.99 4.58; N 4.19 -0.88 4.58; N 1.89 0.12 6.02; N 4.33 -3.34 3.27; Si -0.68 -2.07 5.98; Mo -3.48 2.70 -4.63; Mo 3.76 -2.46 -4.65; N -4.50 -0.86 4.58; N -2.42 0.56 6.04; Si -6.40 -0.69 1.81; Mo -6.22 2.56 -0.21; Mo -6.22 -1.16 -2.45; N -2.44 -2.27 5.97; Mo -4.40 -2.46 -4.63; N -4.88 -3.74 3.22; Si -3.49 -0.85 6.01; Mo -0.77 -1.17 -6.86; Mo 6.56 -2.43 -0.36; Si 3.66 -0.01 6.00; Mo -5.32 3.95 -2.42; Mo -5.31 0.12 -4.65; N 0.08 -3.67 6.06; Mo 1.05 1.42 -6.86; Mo 6.50 1.39 -2.44; Mo 4.68 2.68 -4.65; Si 6.16 1.79 3.14; Si -5.88 -3.67 1.81; Mo -1.66 1.41 -6.85; Si 4.92 -2.48 4.67; Mo 1.95 -1.17 -6.88; N 6.60 -2.32 1.89; Mo 5.59 3.94 -2.42; Mo 5.59 0.11 -4.66; N 6.64 2.70 1.76; Si 0.90 0.16 7.46; N -6.78 0.19 3.25; N -0.16 -1.25 7.44; Si 3.34 3.02 6.10; N 4.38 1.60 6.04; N -0.15 1.58 7.48; Mo -3.49 -1.16 -6.87; Si -6.25 -0.68 4.65; Si -3.15 -3.88 6.02; Si -1.91 1.39 7.49; Mo 0.14 3.98 -6.85; Mo 3.77 1.38 -6.87; Si 0.56 3.20 7.52; N 4.41 -3.29 6.11; Mo -6.24 2.68 -4.65; Mo -4.40 1.39 -6.86; Mo -2.59 3.97 -6.85; Mo 6.50 -2.46 -4.66; Si -5.91 -3.71 4.64; Mo 4.69 -1.18 -6.87; Mo 2.87 3.97 -6.88; N 2.34 3.06 7.52; N -2.67 2.98 7.46; N 4.17 -0.84 7.45; N -4.92 -3.72 6.08; N -6.96 -2.29 4.64; N -4.47 -0.82 7.46; N -6.98 2.62 4.61; Si 6.15 1.78 6.05; N -6.73 0.19 6.08; N 1.90 0.17 8.88; Mo 0.15 0.16 -9.11; Si -0.68 -2.09 8.88; N -2.40 0.53 8.93; Si 4.93 -2.43 7.53; Mo -6.24 -1.17 -6.88; Mo -2.58 0.16 -9.09; Mo 1.05 -2.46 -9.09; Mo 2.86 0.11 -9.07; N -2.44 -2.28 8.91; Mo -0.76 2.73 -9.09; Mo -5.32 3.97 -6.85; Mo -1.69 -2.45 -9.08; Mo 6.50 1.38 -6.88; Si 3.67 0.04 8.86; Si -3.48 -0.85 8.90; N 0.05 -3.69 8.97; Mo 5.59 3.97 -6.87; Mo 1.95 2.69 -9.16; Si -6.23 -0.65 7.53; Si 3.34 3.07 8.95; Mo -3.48 2.68 -9.04; N 4.39 1.65 8.95; Mo 3.78 -2.48 -9.12; Si -3.15 -3.89 8.91; Si -5.91 -3.68 7.53; Mo -4.38 -2.39 -9.05; N -0.10 -1.25 10.30; Si 0.93 0.18 10.35; N -6.95 -2.26 7.56; N 4.41 -3.25 8.98; Mo 4.68 2.63 -9.08; N -6.97 2.63 7.49; N -0.14 1.57 10.45; Mo -5.29 0.12 -9.16; Si -1.89 1.33 10.42; Mo 5.61 0.07 -9.19; N -4.91 -3.69 8.97; Si 0.54 3.19 10.46; Si 6.16 1.81 8.94; N -2.64 2.92 10.30; N 2.31 3.12 10.36; N 4.24 -0.78 10.27; N -6.74 0.20 8.96; Mo -0.83 -1.11 -11.16; Mo -6.19 2.64 -9.02; N -4.51 -0.83 10.33; Mo 6.51 -2.45 -9.08; Mo 2.03 -1.22 -11.22; Mo 0.97 1.37 -11.37; Mo -1.68 1.62 -11.30; Si 4.92 -2.37 10.43; N 2.01 0.24 11.66; Si -0.66 -2.03 11.75; Mo -3.56 -1.20 -11.39; Mo 3.63 1.29 -11.37; N -2.33 0.38 11.81; Mo 0.15 4.08 -11.36; N -2.39 -2.32 11.67; Si -6.28 -0.63 10.45; Si 3.71 0.09 11.66; Mo -4.31 1.37 -11.40; Mo -2.62 4.05 -11.28; Si -3.50 -0.94 11.73; Mo 4.72 -1.16 -11.34; Mo 2.87 4.04 -11.34; Si -5.87 -3.66 10.47; N 0.01 -3.76 11.98; Si 3.28 3.21 11.78; N -6.93 2.68 10.34; N 4.43 1.75 11.83; Si -3.05 -3.95 11.74; N -6.96 -2.26 10.57; Mo -5.31 3.98 -11.03; Mo 5.54 3.77 -11.09; N 4.27 -3.07 11.87; Mo 6.62 1.41 -11.36; N -4.78 -3.66 11.86; N -6.88 0.26 11.82; Mo 7.35 -1.41 -11.47; Si -7.41 1.93 11.82"}, "run_times": ["relaxations with the learned potential PET-MAD, which propose the guest's sites, 3 runs (128 to 202 atoms): 264 to 448 s each on 16 vCPUs (AMD EPYC).", "r²SCAN relaxation, 12 runs (128 to 202 atoms): 151 to 1,605 s each on 8 vCPUs (AMD EPYC, Intel Xeon).", "r²SCAN single point, with a search for lower electronic states, in the DFT code, 10 runs (128 to 202 atoms): 35 to 65 s each on one H200.", "PBEsol stresses of the perfect crystal, for its lattice, in the DFT code (1 atoms): 5 s on 16 vCPUs (AMD EPYC).", "PBEsol single point, with a search for lower electronic states, in the DFT code, 3 runs (128 to 202 atoms): 24 to 34 s each on one H200.", "PBEsol single point, with a search for lower electronic states, in the DFT code (128 atoms): 269 s on 16 vCPUs (AMD EPYC).", "RPBE stresses of the perfect crystal, for its lattice, in the DFT code (1 atoms): 4 s on 16 vCPUs (AMD EPYC).", "RPBE single point, with a search for lower electronic states, in the DFT code, 5 runs (128 to 202 atoms): 17 to 33 s each on one H200.", "RPBE single point, with a search for lower electronic states, in the DFT code (128 atoms): 164 s on 16 vCPUs (AMD EPYC).", "r²SCAN single point, with a search for lower electronic states, in the DFT code, 3 runs (202 to 203 atoms): 48 to 114 s each on one H100.", "PBEsol single point, with a search for lower electronic states, in the DFT code, 3 runs (202 to 203 atoms): 24 to 43 s each on one H100.", "r²SCAN relaxation, 7 runs (202 to 203 atoms): 16 to 28 s each on one H200.", "r²SCAN relaxation, 3 runs (202 to 203 atoms): 22 to 34 s each on one H100.", "RPBE single point, with a search for lower electronic states, in the DFT code (203 atoms): 44 s on one H100."]}